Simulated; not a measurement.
{"material": "LaAuIn", "space_group": "P-62m (189)", "method": "Plane-wave PAW DFT in our DFT code, on a perfect, fully ordered crystal, which may really be disordered, or stable only at another pressure or temperature. The main method, r²SCAN, relaxed it at 0 K within its space group, and searched its primitive cell for a lower electronic or magnetic state. Its Fermi surface is in r²SCAN, PBEsol, LAK (the meta-GGA of Lebeda, Aschebrock and Kümmel), HSE06 and r²SCAN with spin–orbit coupling, all from that structure and any moments, with no further search. Spin–orbit coupling is left out unless it's named. The interpolated bands were cut into sheets at a row of energies, for a thermal mean at 295 K, and Chambers's formula was summed over the electrons' semiclassical orbits on them, without magnetic breakdown. Except in any section on phonons, the scattering isn't calculated. Every state is assumed to have either the same mean free path λ or the same relaxation time, whose size then cancels from the weak-field Hall coefficient.", "definitions": "The Hall tensor R is that of E = (R B) × J, and is negative for electrons. Its mean is a third of its trace. The Hall density is 1/|eR|, from that mean, and counts the carriers only for a single round pocket. ρλ is the resistivity times an equal path, and its mean is that of the mean conductivity. The Hall mobility is the size of the mean R over the mean resistivity, so in an anisotropic metal it mixes directions. It's left out where the anisotropy is extreme, or puts it above the mobility for every choice of axes. The ballistic conductance is per area of the named plane. x lies along a, y in the plane of a and b, and z at right angles to both.", "tests": "Our tests, as shares of a Hall tensor's largest component (or of 0.5e-10 m³/C, if that is more), for assumed scattering: in the main method, finer meshes and sheets moved about 4,000 metals' tensors at 0 K by a median 0.3%, about one in 100 by over 10%, and the worst by 56%. Our own sum over the triangles stands in for the orbits where the usual sheets failed, where ρλ differs over tenfold between directions, or where the tensors at 0 and 295 K lie very far apart. In PBEsol, VASP with BoltzTraP2 repeated 131 cells of up to 8 atoms within a median 2.5% for equal paths and 5% for equal times, though a tenth were over about 20% off, and the worst 73%. The finer settings moved the mean transverse magnetoresistance at 100 T nm by a median 0.3% of itself and up to 20%, where it's over 0.001%. HSE06's k-mesh is twice as coarse as the others', and neither it nor the phonons' meshes were tested.", "lab_check": "Our Hall coefficients missed their lab check, which was fixed beforehand for equal paths. In 15 nonmagnetic compounds at room temperature, two of them silicides and none an aluminide, the main method's differed from the measured ones by a median 59%, with one sign wrong, and 5 of 14 elements' signs were wrong too. For equal times the compounds' differed by 57%, with no sign wrong. With the phonons' own scattering they differed by 39%, with no sign wrong, in the 14 that gave a value. Most of the measurements are of films or were read off figures, and three doubtful ones were left out. Other studies of three of our worst misses, which we looked for only afterwards, differ from those used by up to tenfold and lie nearer to ours, so these figures may overstate our errors up to twofold.", "series": ["Crystals in P-62m with 1+2 Au, 3 In and 3 X in the primitive cell: Hall coefficients", "Crystals in P-62m with 3 In, 3 La and 1+2 X in the primitive cell: Hall coefficients"], "doubts": ["Some of these results are doubtful; see the notes after them."], "with_the_phonons'_scattering": "Its phonons weren't calculated, so its stability is unchecked too.", "Hall_coefficient_at_295_K_for_assumed_scattering_1e-10_m3_C": {"r²SCAN": {"equal_mean_free_paths": {"field along a": 3.93, "field along c": 13.8, "mean": 7.21}, "equal_relaxation_times": {"field along a": 5.05, "field along c": 25.8, "mean": 12.0}}, "PBEsol": {"equal_mean_free_paths": {"field along a": 3.92, "field along c": 12.5, "mean": 6.77}, "equal_relaxation_times": {"field along a": 4.54, "field along c": 23.5, "mean": 10.9}}, "LAK": {"equal_mean_free_paths": {"field along a": 3.97, "field along c": 14.5, "mean": 7.48}, "equal_relaxation_times": {"field along a": 5.81, "field along c": 27.5, "mean": 13.0}}, "HSE06": {"equal_mean_free_paths": {"field along a": 4.08, "field along c": 14.8, "mean": 7.63}, "equal_relaxation_times": {"field along a": 5.23, "field along c": 25.1, "mean": 11.9}}, "r²SCAN with spin–orbit coupling": {"equal_mean_free_paths": {"field along a": 3.88, "field along c": 14.7, "mean": 7.47}, "equal_relaxation_times": {"field along a": 3.36, "field along c": 20.8, "mean": 9.17}}}, "its_mean_for_equal_paths": {"sign": "All 5 methods with a value have it positive, though they share that assumption.", "range_across_methods_1e-10_m3_C": 0.86, "as_percent_of_their_mean_size": 12.0}, "from_that_mean": {"r²SCAN": {"sign": "as of holes", "Hall_density_1e22_per_cm3": 0.866, "Hall_density_per_atom": 0.22, "Hall_mobility_for_each_nm_of_path_cm2_V_s": 2.61}, "PBEsol": {"sign": "as of holes", "Hall_density_1e22_per_cm3": 0.921, "Hall_density_per_atom": 0.234, "Hall_mobility_for_each_nm_of_path_cm2_V_s": 2.52}, "LAK": {"sign": "as of holes", "Hall_density_1e22_per_cm3": 0.834, "Hall_density_per_atom": 0.212, "Hall_mobility_for_each_nm_of_path_cm2_V_s": 2.65}, "HSE06": {"sign": "as of holes", "Hall_density_1e22_per_cm3": 0.818, "Hall_density_per_atom": 0.208, "Hall_mobility_for_each_nm_of_path_cm2_V_s": 2.85}, "r²SCAN with spin–orbit coupling": {"sign": "as of holes", "Hall_density_1e22_per_cm3": 0.835, "Hall_density_per_atom": 0.213, "Hall_mobility_for_each_nm_of_path_cm2_V_s": 2.58}}, "by_band_in_r²SCAN_for_equal_paths": {"about": "The bands near the Fermi level, upwards in energy, but for those with next to no part. Two that a screw axis sticks together on a face of the zone count as one.", "bands": [{"percent_of_the_conductivity": 2.3, "part_of_the_mean_Hall_coefficient_1e-10_m3_C": 1.33}, {"percent_of_the_conductivity": 10.5, "part_of_the_mean_Hall_coefficient_1e-10_m3_C": 3.25}, {"percent_of_the_conductivity": 28.3, "part_of_the_mean_Hall_coefficient_1e-10_m3_C": 3.98}, {"percent_of_the_conductivity": 27.2, "part_of_the_mean_Hall_coefficient_1e-10_m3_C": 0.025}, {"percent_of_the_conductivity": 31.6, "part_of_the_mean_Hall_coefficient_1e-10_m3_C": -1.37}]}, "magnetoresistance": {"about": "The rise of the resistivity in a field, in % and to no finer than 0.001, for equal paths. It depends only on the field times the path. A mean is over fields and currents along x, y and z. These values have no lab check.", "transverse_mean": {"r²SCAN": {"100 T nm": 0.63, "1000 T nm": 28.0}, "PBEsol": {"100 T nm": 0.71, "1000 T nm": 29.0}, "LAK": {"100 T nm": 0.6, "1000 T nm": 27.0}, "HSE06": {"100 T nm": 0.56, "1000 T nm": 25.0}, "r²SCAN with spin–orbit coupling": {"100 T nm": 0.71, "1000 T nm": 28.0}}, "longitudinal_mean": {"r²SCAN": {"100 T nm": 0.21, "1000 T nm": 8.3}, "PBEsol": {"100 T nm": 0.26, "1000 T nm": 8.9}, "LAK": {"100 T nm": 0.2, "1000 T nm": 7.9}, "HSE06": {"100 T nm": 0.19, "1000 T nm": 7.5}, "r²SCAN with spin–orbit coupling": {"100 T nm": 0.28, "1000 T nm": 9.1}}, "in_r²SCAN_at_100_T_nm": {"field along x": {"current along x": 0.31, "current along y": 0.97, "current along z": 0.4}, "field along y": {"current along x": 0.97, "current along y": 0.31, "current along z": 0.4}, "field along z": {"current along x": 0.52, "current along y": 0.52, "current along z": 0.023}}}, "Fermi_surface": {"r²SCAN": {"rho_lambda_1e-16_ohm_m2": {"along a": 43.1, "along c": 16.1, "mean": 27.6}, "mean_speed_1e5_m_s": 4.32, "ballistic_conductance_1e15_S_m2": {"(0001)": 0.37, "(10-10)": 0.194, "(11-20)": 0.194, "(10-11)": 0.341}}, "PBEsol": {"rho_lambda_1e-16_ohm_m2": {"along a": 41.6, "along c": 15.8, "mean": 26.9}, "mean_speed_1e5_m_s": 4.0, "ballistic_conductance_1e15_S_m2": {"(0001)": 0.378, "(10-10)": 0.201, "(11-20)": 0.2, "(10-11)": 0.348}}, "LAK": {"rho_lambda_1e-16_ohm_m2": {"along a": 44.6, "along c": 16.2, "mean": 28.2}, "mean_speed_1e5_m_s": 4.42, "ballistic_conductance_1e15_S_m2": {"(0001)": 0.366, "(10-10)": 0.186, "(11-20)": 0.185, "(10-11)": 0.335}}, "HSE06": {"rho_lambda_1e-16_ohm_m2": {"along a": 42.3, "along c": 15.4, "mean": 26.8}, "mean_speed_1e5_m_s": 5.08, "ballistic_conductance_1e15_S_m2": {"(0001)": 0.385, "(10-10)": 0.196, "(11-20)": 0.194, "(10-11)": 0.353}}, "r²SCAN with spin–orbit coupling": {"rho_lambda_1e-16_ohm_m2": {"along a": 47.0, "along c": 16.3, "mean": 28.9}, "mean_speed_1e5_m_s": 4.17, "ballistic_conductance_1e15_S_m2": {"(0001)": 0.365, "(10-10)": 0.182, "(11-20)": 0.181, "(10-11)": 0.33}}}, "at_0_K": {"Hall_coefficient_1e-10_m3_C": {"r²SCAN": {"equal_mean_free_paths": {"field along a": 3.94, "field along c": 13.9, "mean": 7.27}, "equal_relaxation_times": {"field along a": 5.07, "field along c": 25.9, "mean": 12.0}}}, "largest_change_of_a_component_with_finer_meshes_and_sheets_in_r²SCAN": {"equal_mean_free_paths": {"1e-10_m3_C": 0.024, "percent_of_the_largest_component": 0.2}, "equal_relaxation_times": {"1e-10_m3_C": 0.085, "percent_of_the_largest_component": 0.3}}}, "copper_calculated_likewise": {"Hall_coefficient_at_295_K_1e-10_m3_C": {"with_the_phonons'_scattering": {"r²SCAN": -0.399, "PBEsol": -0.389, "RPBE": -0.477}, "equal_mean_free_paths": {"r²SCAN": -0.357, "PBEsol": -0.358, "LAK": -0.35, "HSE06": -0.375}, "equal_relaxation_times": {"r²SCAN": -0.452, "PBEsol": -0.453, "LAK": -0.444, "HSE06": -0.472}}, "transverse_magnetoresistance_at_100_T_nm_percent": {"r²SCAN": 0.027, "PBEsol": 0.027, "LAK": 0.027, "HSE06": 0.028}}, "structure_in_r²SCAN": {"conventional_cell": {"lengths_A": [7.8348, 7.8348, 4.308], "angles_deg": [90.0, 90.0, 120.0]}, "primitive_vectors_A": [[7.8348, 0.0, 0.0], [-3.9174, 6.7852, 0.0], [0.0, 0.0, 4.308]], "fractional_sites": [["La", 0.4142, 0.0, 0.0], ["La", 0.0, 0.4142, 0.0], ["La", 0.5858, 0.5858, 0.0], ["Au", 0.0, 0.0, 0.0], ["Au", 0.3333, 0.6667, 0.5], ["Au", 0.6667, 0.3333, 0.5], ["In", 0.7545, 0.0, 0.5], ["In", 0.0, 0.7545, 0.5], ["In", 0.2455, 0.2455, 0.5]]}, "notes_on_the_results": {"doubts": ["In r²SCAN its ρλ differs 2.7-fold between directions, so a polycrystal's Hall coefficient can lie far from this mean."]}, "run_times": ["r²SCAN relaxation of the crystal, with a search for lower electronic states, in our DFT code (9 atoms): 241 s on 32 vCPUs (Intel Xeon).", "r²SCAN Fermi sheets at 295 K, with their orbits in a magnetic field, in our DFT code (9 atoms): 178 s on 16 vCPUs (Intel Xeon).", "r²SCAN Fermi sheets at 0 K, with their orbits in a magnetic field, in our DFT code, 2 runs (9 atoms): 34 to 82 s each on 16 vCPUs (Intel Xeon).", "PBEsol Fermi sheets at 295 K, with their orbits in a magnetic field, in our DFT code (9 atoms): 149 s on 16 vCPUs (Intel Xeon).", "LAK Fermi sheets at 295 K, with their orbits in a magnetic field, in our DFT code (9 atoms): 59 s on 16 vCPUs (AMD EPYC).", "HSE06 Fermi sheets at 295 K, with their orbits in a magnetic field, in our DFT code (9 atoms): 466 s on 16 vCPUs (Intel Xeon).", "r²SCAN with spin–orbit coupling Fermi sheets at 295 K, with their orbits in a magnetic field, in our DFT code (9 atoms): 161 s on 16 vCPUs (AMD EPYC)."]}